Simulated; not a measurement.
{"property": "energy of a planar fault", "host": "AlSb", "host_structure": "zinc-blende", "fault": "intrinsic stacking fault on (1 1 1)", "condition": "2×10²⁰ free holes per cm³", "series": ["The intrinsic stacking fault on (1 1 1) in zinc-blende AlSb, by free carriers"], "definition": "The energy is the excess over the perfect crystal, for each unit of the fault's area. The carriers have a uniform background of opposite charge in place of dopants, in the neutral crystal's lattice. The smearing weakens their binding, and a deep level can draw only on the carriers of this short cell.", "method": "r²SCAN, with plane waves and PAW, in a periodic cell of 28 atoms with no vacuum, and one fault in its 50 Å. The stacking defines the structure, so none was searched for. The atoms and the cell relaxed along the normal, keeping the threefold symmetry. The plane waves faded out smoothly about a cutoff of 300 eV, with Gaussian smearing of 0.1 eV, and energies are taken to zero width. It was relaxed on 12×12×1 k-points, and its energy is on 23×23×2. The DFT code's search for lower electronic states ran on each final structure, and included magnetic ones. HSE06, PBEsol and LDA repeated it as single points on r²SCAN's structures, at 300, 300 and 300 eV. The structures were scaled by 0.997 for PBEsol and 0.989 for LDA, which brings the pure host to that functional's own volume. HSE06 took the coarser mesh, and its energies add r²SCAN's change from that to the finer one. There is no spin–orbit coupling, and no vibration or temperature. Neighbours are listed out to 3.26 Å, or to 1.22 times the nearest one's distance if that is more.", "known_errors": "Against measured intrinsic, I2 and single Shockley faults in 20 semiconductors, the median error was 10% (6 mJ/m²) in r²SCAN, 11% in HSE06, 18% in PBEsol and 29% in LDA. r²SCAN missed by a factor of 1.7 to 4.6 in ZnO, where it was low, and in GaN, InN, BeO, ZnS and ZnSe, where it was high. Other stackings' energies weren't checked. Cells half as long again moved 14 faults' energies by 1.2 mJ/m² (0.5%) on average, and at most by 9 (2.5%). The effect of strain or of carriers hasn't been checked against measurements.", "fault_energy_mJ_per_m2": {"r2SCAN": 28.1, "HSE06": 26.1, "PBEsol": 21.0, "LDA": 22.2}, "agreement": "The methods agree on the sign. They span 7.1, or 29% of their mean size.", "at_the_fault_r2SCAN": {"energy_for_each_cell_of_the_plane_meV": 29.0, "area_of_that_cell_ang2": 16.53, "on_the_coarser_mesh_mJ_per_m2": 27.2, "expansion_along_the_normal_ang": 0.05, "layers_by_cubic_or_hexagonal_stacking": "cccccchhcccccc", "nearest_inequivalent_atoms": [{"element": "Sb", "height_ang": -4.04, "stacking": "cubic", "neighbours_ang": "4 Al at 2.677", "bader_charge_e": -1.82}, {"element": "Al", "height_ang": -3.14, "stacking": "hexagonal", "neighbours_ang": "3 Sb at 2.678, 1 Sb at 2.684", "bader_charge_e": 1.83}, {"element": "Sb", "height_ang": -0.45, "stacking": "hexagonal", "neighbours_ang": "3 Al at 2.679, 1 Al at 2.684", "bader_charge_e": -1.82}, {"element": "Al", "height_ang": 0.45, "stacking": "hexagonal", "neighbours_ang": "4 Sb at 2.680", "bader_charge_e": 1.83}, {"element": "Sb", "height_ang": 3.14, "stacking": "hexagonal", "neighbours_ang": "3 Al at 2.677, 1 Al at 2.683", "bader_charge_e": -1.82}, {"element": "Al", "height_ang": 4.03, "stacking": "cubic", "neighbours_ang": "1 Sb at 2.672, 3 Sb at 2.677", "bader_charge_e": 1.84}]}, "perfect_crystal_r2SCAN": {"space_group": "F-43m (216)", "unstrained_cell_to_which_the_indices_refer": {"a_ang": 6.178, "b_ang": 6.178, "c_ang": 6.178, "alpha": 90.0, "beta": 90.0, "gamma": 90.0}, "bulk_modulus_at_fixed_shape_and_sites_GPa": 56, "unstrained_gap_eV": 1.5, "atoms": [{"element": "Sb", "neighbours_ang": "4 Al at 2.675", "bader_charge_e": -1.82}, {"element": "Al", "neighbours_ang": "4 Sb at 2.675", "bader_charge_e": 1.84}]}, "structure_r2SCAN": {"space_group": "P3m1 (156)", "cell_ang": [[4.368, 0.0, 0.0], [2.184, 3.783, 0.0], [0.0, 0.0, 49.985]], "atoms_ang": ["Al 0.000 0.000 -0.025", "Sb 0.000 0.000 2.650", "Al 4.368 2.522 3.543", "Sb 4.368 2.522 6.218", "Al 2.184 1.261 7.111", "Sb 2.184 1.261 9.785", "Al 0.000 0.000 10.678", "Sb 0.000 0.000 13.353", "Al 4.368 2.522 14.246", "Sb 4.368 2.522 16.921", "Al 2.184 1.261 17.813", "Sb 2.184 1.261 20.487", "Al 0.000 0.000 21.387", "Sb 0.000 0.000 24.072", "Al 2.184 1.261 24.976", "Sb 2.184 1.261 27.659", "Al 0.000 0.000 28.557", "Sb 0.000 0.000 31.229", "Al 4.368 2.522 32.123", "Sb 4.368 2.522 34.797", "Al 2.184 1.261 35.690", "Sb 2.184 1.261 38.364", "Al 0.000 0.000 39.258", "Sb 0.000 0.000 41.932", "Al 4.368 2.522 42.825", "Sb 4.368 2.522 45.500", "Al 2.184 1.261 46.393", "Sb 2.184 1.261 49.067"]}, "run_times": ["r²SCAN relaxation of the perfect crystal, in the DFT code (2 atoms): 8 s on 8 vCPUs (AMD EPYC).", "r²SCAN relaxation of a fault, with single points of it and of the perfect crystal, in the DFT code (28 atoms): 432 s on 16 vCPUs (Intel Xeon 6975P-C).", "HSE06 single points on r²SCAN's structures, in the DFT code (28 atoms): 516 s on 16 vCPUs (AMD EPYC 9755).", "PBEsol search for the perfect crystal's volume, in the DFT code (2 atoms): 4 s on 8 vCPUs (AMD EPYC).", "PBEsol single points on r²SCAN's structures, in the DFT code (28 atoms): 267 s on 16 vCPUs (Intel Xeon 6975P-C).", "LDA search for the perfect crystal's volume, in the DFT code (2 atoms): 4 s on 8 vCPUs (AMD EPYC).", "LDA single points on r²SCAN's structures, in the DFT code (28 atoms): 266 s on 16 vCPUs (AMD EPYC 9755)."]}